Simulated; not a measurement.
{"formula": "Tl2SeO4", "space_group": "Pnma", "property": "dielectric response", "method": {"name": "r²SCAN perturbation theory, at 0 K", "program": "dft", "known_error": "In our tests against measurements, in r²SCAN, electronic permittivities of main-group and closed-shell compounds were typically 4% too high (65 crystals), and static ones from 20 to 40 were 16% off (20, mostly measured at room temperature)."}, "notes": ["The indices and the reflectance, at normal incidence, hold well below the gap and above the vibrations, and the polarisability is by Clausius and Mossotti's relation. A single permittivity is a mean over directions, and the single index and the reflectance follow from the mean electronic permittivity. The principal indices are listed lowest first, and the birefringence is their spread.", "Tensors have x along a and y in the plane of a and b, and a Born tensor is that of the atom at its site's listed position, with a row for each direction of the field. An element's sites are numbered in the structure's order.", "The listed frequencies are harmonic, at Γ and transverse, with each degenerate set given once. Stability away from Γ wasn't calculated.", "The values leave out spin–orbit coupling.", "The remaining notes are on the crystal's structure and ground state.", "The gap in r²SCAN is typically 20 to 30% too narrow, by our tests.", "With spin–orbit coupling a gap in r²SCAN is usually too narrow, so it needn't be nearer the real one than the gap without."], "caution": "Some of these results are doubtful; see the notes after them.", "values": {"static_permittivity": 21.5, "electronic_permittivity": 3.78, "ionic_permittivity": 17.7, "refractive_index": 1.94, "principal_refractive_indices": [1.925, 1.949, 1.96], "birefringence": 0.035, "reflectance_below_the_gap": 0.103, "electronic_polarisability_Å3_per_formula_unit": 15.2, "static_permittivity_tensor": [[20.1, 0, 0], [0, 28.5, 0], [0, 0, 15.8]], "electronic_permittivity_tensor": [[3.8, 0, 0], [0, 3.84, 0], [0, 0, 3.7]], "born_charges_e": [{"site": "Tl1", "mean": 1.87, "tensor": [[2.02, 0, 0], [0, 1.69, 0], [0.04, 0, 1.9]]}, {"site": "Tl2", "mean": 1.84, "tensor": [[1.92, 0, -0.16], [0, 2.03, 0], [-0.12, 0, 1.58]]}, {"site": "Se", "mean": 3.5, "tensor": [[3.03, 0, 0.03], [0, 3.98, 0], [0.33, 0, 3.49]]}, {"site": "O1", "mean": -1.85, "tensor": [[-1.3, 0, 0.08], [0, -1.7, 0], [0.08, 0, -2.57]]}, {"site": "O2", "mean": -1.71, "tensor": [[-2.51, 0, -0.15], [0, -1.39, 0], [-0.25, 0, -1.22]]}, {"site": "O3", "mean": -1.83, "tensor": [[-1.57, -0.34, 0.06], [-0.31, -2.31, 0.32], [-0.05, 0.33, -1.59]]}], "infrared_active_frequencies_cm-1": [24, 29, 37, 37, 46, 49, 54, 55, 57, 66, 82, 82, 85, 87, 108, 125, 307, 311, 320, 373, 374, 382, 394, 407, 806, 815, 816, 820, 838, 848, 860], "permittivity_that_each_adds": [1.35, 0.0, 1.82, 0.01, 0.3, 0.12, 5.38, 1.41, 2.54, 0.03, 0.38, 2.08, 0.61, 0.25, 0.43, 0.0, 0.0, 0.0, 0.01, 0.26, 0.14, 0.14, 0.05, 0.03, 0.11, 0.0, 0.01, 0.14, 0.08, 0.01, 0.02], "other_optical_frequencies_cm-1": [15, 16, 17, 24, 24, 27, 30, 34, 35, 39, 41, 47, 53, 57, 58, 64, 69, 69, 74, 74, 78, 79, 79, 84, 88, 93, 97, 97, 116, 300, 305, 308, 311, 312, 372, 378, 381, 381, 384, 400, 416, 804, 813, 818, 818, 819, 825, 826, 843, 848], "highest_polar_longitudinal_frequency_cm-1": 883}, "measured": ["Measured: refractive index 1.964 (at 589 nm, greatest principal value).", "Measured: refractive index 1.949 (orthorhombic, at 589 nm, least principal value).", "Measured: refractive index 1.9592 (at 589 nm, middle principal value)."], "structure": {"cell": {"a": 8.008, "b": 5.873, "c": 11.26}, "sites": [["Tl", "4c", 0.0156, 0.25, 0.2226], ["Tl", "4c", 0.3251, 0.25, 0.9184], ["Se", "4c", 0.2932, 0.25, 0.5712], ["O", "4c", 0.2541, 0.25, 0.4265], ["O", "4c", 0.4951, 0.25, 0.5986], ["O", "8d", 0.2074, 0.0176, 0.6275]], "relaxed_in": "r²SCAN", "starting_structure": "a calculated one from the Materials Project"}, "ground_state": {"method": "r²SCAN", "program": "dft", "energy_above_hull_meV_per_atom": 0, "magnetic_order": "none"}, "notes_on_the_results": {"notes": ["Of the 17.7 that the ions add to the mean permittivity, 5.38 comes from the vibration at 54 cm⁻¹ (kinetic energy 43% Tl, 33% O and 24% Se), 2.54 from that at 57 cm⁻¹ (47% O, 27% Tl and 26% Se) and 2.08 from that at 82 cm⁻¹ (40% O, 33% Se and 27% Tl). The lowest vibration that adds 0.1 or more is at 24 cm⁻¹ (61% Tl and 35% O), and adds 1.35. The polar vibrations' mean frequency, weighted by what each adds and taken over inverse squares, is 49 cm⁻¹.", "The lowest optical vibration's kinetic energy is 74% Tl and 21% O, and the highest one's 78% O and 22% Se.", "The lowest frequency is too near zero to tell whether the crystal would distort, since for such a vibration a real one under 20 cm⁻¹ can't be told from an imaginary one.", "The structure's symmetry forbids piezoelectricity.", "The remaining notes are on the crystal's structure and ground state.", "The ground state's band edges weren't searched for again with spin–orbit coupling, so its gap with that may be too wide."]}, "run_times": {"this_property": ["r²SCAN DFPT Γ-point phonons, permittivity and Born charges with their ground state (28 atoms, 16 k-points, further k-points of its own for the field's response): 2.5 min on 16 vCPUs (Intel Xeon)."]}}